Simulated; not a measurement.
{"formula": "BiTa3O9", "space_group": "P2_1/m", "property": "point defect", "of": {"defect": "O vacancy", "site": ["O", "2e", 0.087, 0.25, 0.9838]}, "method": {"name": "r²SCAN supercell at one k-point, searched from several starting structures in PBEsol, corrected for its size, and set against HSE06's band edges", "program": "VASP 6.6.1, with our DFT code for the band edges and the permittivity, and pydefect 0.10.1 for the correction", "known_error": "Seven anion vacancies' levels were 0.6 eV from measured ones on average; formation energies were 0.5 eV off for Schottky and Frenkel pairs, nearly all in halides, and a like calculation of neutral oxygen vacancies was 0.8 eV off."}, "notes": ["In such a compound of Bi and Ta, HSE06's gap may be too wide as well as too narrow, and the levels' depths err with it. The edges' error also passes into the formation energies of charged states, and of those with a shallow or localised carrier.", "The remaining notes are on the crystal's structure and ground state.", "With spin–orbit coupling a gap in r²SCAN is usually too narrow, so it needn't be nearer the real one than the gap without."], "caution": "Some of these results are doubtful; see the notes after them.", "values": {"host_band_gap_eV": 4.25, "stable_charges": [2, 1], "further_charges_may_be_stable": true, "transition_levels": [{"charges": "+2/+1", "above_valence_band_eV": null, "below_conduction_band_eV": null}], "formation_energy_with_fermi_level_at_valence_band_top_eV": {"+2": -4.42, "+1": null}, "formation_energy_with_fermi_level_in_mid_gap_eV": -0.16, "growth_for_these_energies": {"favours_the_defect": "most", "chemical_potentials_from_elements_at_0_K_eV": {"O": -2.47}, "in_equilibrium_with": ["the phases into which the crystal would decompose, in its place", "elemental Bi", "solid BiTa₇O₁₉ from the Materials Project", "solid BiTaO₄ from the Materials Project"]}, "opposite_growth": {"chemical_potentials_from_elements_at_0_K_eV": {"O": -1.1}, "in_equilibrium_with": ["the phases into which the crystal would decompose, in its place", "O₂ gas at 1000 K and 1 bar"], "adds_to_formation_energy_eV": 1.37}, "unpaired_electrons": {"+2": 0, "+1": 1}}, "structure": {"cell": {"a": 5.393, "b": 7.545, "c": 8.25, "beta": 92.55}, "sites": [["Bi", "2e", 0.0409, 0.25, 0.438], ["Ta", "2a", 0, 0, 0], ["Ta", "4f", 0.4729, 0.0062, 0.6995], ["O", "2e", 0.087, 0.25, 0.9838], ["O", "2e", 0.3518, 0.25, 0.6601], ["O", "2e", 0.435, 0.25, 0.3122], ["O", "4f", 0.1573, 0.5563, 0.789], ["O", "4f", 0.2664, 0.537, 0.4681], ["O", "4f", 0.3176, 0.55, 0.1228]], "relaxed_in": "r²SCAN", "starting_structure": "a calculated one from the Alexandria database"}, "ground_state": {"method": "r²SCAN", "program": "our DFT code", "energy_above_hull_meV_per_atom": 11, "magnetic_order": "none"}, "notes_on_the_results": {"notes": ["By its imaginary polar vibration the perfect crystal would distort at 0 K, and these numbers are for the undistorted form.", "Charges from +2 to 0 were calculated, in a supercell of 104 atoms whose images lie 11.2 Å apart. There, at one mean-value k-point, away from Γ, VASP relaxed seven defect structures with PBEsol, and then, with r²SCAN, the best at each charge that the defect held. A relaxation stops, often at its first step in the second functional, once it is predicted to gain under 4 meV more in the first or 8 meV in the second, and that gain is counted. One that runs out of steps may have up to 50 meV left. The size correction (after Kumagai and Oba) uses a static permittivity taken as 45 to over 200 by axis. In our DFT code's perturbation theory with r²SCAN a polar vibration is imaginary, at 64i cm⁻¹, so the crystal has no static permittivity of its own, and that vibration is taken as real and very soft. Of three sites it is on the one that is lowest at a charge of +2, by 0.90 and 1.21 eV in PBEsol. Its other charges were started only there, and on another site its levels may differ. Of the six sites that O has, only three were calculated.", "Aligned by the mean electrostatic potential, HSE06's valence-band top lies 0.54 eV below r²SCAN's, and its conduction-band bottom 0.28 eV above r²SCAN's, whose gap is 3.43 eV with the supercell's settings. These values leave out spin–orbit coupling, which narrows the ground state's gap by 0.20 eV. Unless it is said below, a deep level stays put while those edges move, so its depth changes by that edge's shift.", "It isn't known whether the defect can turn negative.", "At a charge of +2, its 2 nearest Ta (at first 1.95 Å away) move about 0.35 Å outwards. At a charge of +1 the defect has the localised electron. 39% of its orbital is on one Ta, with 25% in all on three more Ta nearby. The first Ta's 5 bonds to O, of 1.78 to 1.98 Å, lengthen by between 0.01 and 0.05 Å.", "These energies put the crystal 11 meV per atom above its competing phases of other formulas, which is within the functional's error, so it is taken as level with them, which narrows the chemical potentials' range or fixes them.", "These further numbers aren't settled. The distortion that traps the electron costs 0.52 eV, so that its light would peak at 3.68 eV.", "At a charge of +1 the electron is loosely trapped. In our tests such ones came out up to 1.1 eV deeper than in HSE06, so that charge's energy and levels aren't settled. Whether a charge more negative than +1 is stable isn't known, since that turns on an energy that this method can't give.", "These numbers aren't settled, and are only for information. With the Fermi level at the valence-band top, the formation energy came out at −0.21 eV at a charge of +1 and 4.04 eV or less at 0. A bound isn't a run's energy, but that of the next charge with a weakly bound carrier added. A localised carrier's energy is from an orbital of the distorted cell without it, and moves with its band edge from r²SCAN to HSE06. Counted from the valence-band top, the runs put the level (+2/+1) at 4.20 eV.", "O₂ is taken as no richer than at 1000 K and 1 bar, and all else is at 0 K. With the Fermi level less than 2.21 eV above the valence-band top its energy is below zero, so it would form until it had pushed the Fermi level back.", "The remaining notes are on the crystal's structure and ground state.", "Without spin–orbit coupling, a wide gap in r²SCAN of an oxide of Bi is typically within about 10% of the measured edge of absorption."]}, "run_times": {"this_property": ["Our DFT code, HSE06 single point with band energies (26 atoms, 16 k-points, bands at 3 k-points): 1.7 min on 16 vCPUs (AMD EPYC).", "Our DFT code, r²SCAN single point with band energies (26 atoms, 60 k-points, bands at 4 k-points): 9 s on 16 vCPUs (AMD EPYC).", "Our DFT code, r²SCAN DFPT Γ-point phonons, permittivity and Born charges with their ground state (26 atoms, 24 k-points, further k-points of its own for the field's response): 83 s on 16 vCPUs (AMD EPYC).", "pydefect, finite-size charge corrections, 9 runs: 2 to 11 s each on 4 vCPUs (AMD EPYC), summing to 33 s.", "Its runs, timed or not, include those on the perfect crystal, and any on an element, but not those behind its hull of competing phases."]}}